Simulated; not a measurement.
{"formula": "SrTaF7", "space_group": "P2_1/m", "property": "point defect", "of": {"defect": "V on Ta's site"}, "method": {"name": "r²SCAN supercell at one k-point, searched from several starting structures in PBEsol, corrected for its size, and set against HSE06's band edges", "program": "VASP 6.6.1, with our DFT code for the band edges and the permittivity, and pydefect 0.10.1 for the correction", "known_error": "Twenty-nine levels of Ti to Cu, nearly all in tetrahedral semiconductors, were 0.2 eV from measured ones on average, but both in gaps of over 3.5 eV were 0.8 too high; formation energies were 0.5 eV off for Schottky and Frenkel pairs, nearly all in halides, and a like calculation of neutral oxygen vacancies was 0.8 eV off."}, "notes": ["Charges from +2 to −2 were calculated, in a supercell of 72 atoms whose images lie 9.9 Å apart. There, at one mean-value k-point, away from Γ, VASP relaxed 20 defect structures with PBEsol, and then, with r²SCAN, the best at each charge that the defect held. A relaxation stops, often at its first step in the second functional, once it is predicted to gain under 4 meV more in the first or 8 meV in the second, and that gain is counted. One that runs out of steps may have up to 50 meV left. The size correction (after Kumagai and Oba) uses a static permittivity of 7.7 to 8.6 by axis.", "The band edges are HSE06's, by our DFT code, 7.8 eV apart. Aligned by the mean electrostatic potential, HSE06's valence-band top lies 1.09 eV below r²SCAN's, and its conduction-band bottom 0.49 eV above r²SCAN's, whose gap is 6.26 eV with the supercell's settings. These values leave out spin–orbit coupling, which narrows the ground state's gap by 0.04 eV. Unless it is said below, a deep level stays put while those edges move, so its depth changes by that edge's shift.", "An electron that might trap itself beside it wasn't sought. Only the nearest neighbours are listed, so longer bonds may be left out.", "The remaining notes are on the crystal's structure and ground state.", "The gap of a halide in r²SCAN is typically 25 to 35% too narrow, by our tests."], "caution": "Some of these results are doubtful; see the notes after them.", "values": {"stable_charges": null, "transition_levels": null, "formation_energy_with_fermi_level_at_valence_band_top_eV": null, "formation_energy_with_fermi_level_in_mid_gap_eV": null}, "structure": {"cell": {"a": 4.875, "b": 7.218, "c": 6.718, "beta": 94.29}, "sites": [["Sr", "2e", 0.031, 0.25, 0.3169], ["Ta", "2e", 0.4644, 0.25, 0.7817], ["F", "2e", 0.1671, 0.25, 0.9542], ["F", "2e", 0.5837, 0.25, 0.5053], ["F", "2e", 0.649, 0.25, 0.0514], ["F", "4f", 0.1923, 0.0758, 0.6412], ["F", "4f", 0.3239, 0.5264, 0.2155]], "relaxed_in": "r²SCAN", "starting_structure": "a calculated one from the Materials Project"}, "ground_state": {"method": "r²SCAN", "program": "our DFT code", "energy_above_hull_meV_per_atom": 0, "magnetic_order": "none"}, "notes_on_the_results": {"notes": ["The defect's levels aren't settled, since at a charge of +2 a run didn't finish or didn't settle.", "The study goes on without counting those runs of the defect, so none of the numbers below is settled. That leaves no calculated state at a charge of +2, though one there may be stable. It may lie far lower, so any formation energy below may be far too high, and any charge beyond those that were calculated is a guess. As the Fermi level rises through the gap, the defect's charge goes from 0 to −1, then −2. (0/−1) lies 4.42 eV above the valence-band top and 3.43 eV below the conduction-band bottom. (−1/−2) lies 6.05 eV above the valence-band top and 1.80 eV below the conduction-band bottom.", "At a charge of 0, it has 7 F at 1.80 to 1.96 Å, where Ta had 7 F at 1.91 to 2.01 Å. At a charge of −1, with one unpaired electron and 98% of the atoms' spin on one V, it has 7 F at 1.86 to 2.01 Å, where Ta had 7 F at 1.91 to 2.01 Å. At a charge of −2, with two unpaired electrons and 98% of the atoms' spin on one V, it has 7 F at 1.97 to 2.09 Å, where Ta had 7 F at 1.91 to 2.01 Å.", "Formation energy, not settled: 0.62 eV with the Fermi level in mid-gap (0.62 eV at the valence-band top and −4.61 eV at the conduction-band bottom), under the conditions of growth that favour the defect most, with chemical potentials, counted from the elements at 0 K, of −8.56 eV for V and −12.42 eV for Ta, in equilibrium with solid SrF₂ from the Materials Project and solid SrV₂F₁₂ (structure by analogy). Where the energy is below zero, the defect would form until it had moved the Fermi level.", "At a charge of −1 the defect can capture a hole from the valence-band top, which frees 4.42 eV. Its luminescence isn't settled, since its levels aren't, so these numbers are only for information. The atoms then move, by 3.1 amu^½ Å in mass-weighted distance, and give 1.33 eV to phonons, so the emission peaks at 3.09 eV. Of that relaxation, 0.62 eV is the correction for the cell's size, mostly for the ions' polarisation beyond it. The motion and its forces are only those within the cell. By the forces that set off that motion, the phonons' mean energy is 59 meV, and so the Huang–Rhys factor is 23. That makes the band 0.66 eV wide at half its height in the cold, and 0.73 eV at 300 K. The two states' parabolas cross 1.8 eV up, which is the classical barrier to capture without light. Any error in HSE06's gap passes into these energies.", "At a charge of +2 at least one starting structure didn't settle, or rearranged the whole cell, and is left out. Where V has a partly filled d or f shell, its levels are less sure, since r²SCAN misplaces such a shell. Not every starting structure settled in the search for a distortion that traps a hole at a charge of 0, so a lower state at a charge of +1 may have been missed.", "These further numbers aren't settled. At a charge of +1 the search for a trapped hole found one that is bound by 2.04 eV, but its level reached the gap's other edge, where this method can't follow it. The distortion that traps the hole costs 1.98 eV, so that its light would peak at 3.83 eV."]}, "run_times": {"this_property": ["Our DFT code, r²SCAN single point (18 atoms, 40 k-points): 8 s on 4 vCPUs (AMD EPYC).", "Our DFT code, HSE06 single point with band energies (18 atoms, 24 k-points, bands at 2 k-points): 48 s on 16 vCPUs (AMD EPYC).", "Our DFT code, r²SCAN single point with band energies (18 atoms, 72 k-points, bands at 4 k-points): 11 s on 4 vCPUs (AMD EPYC).", "Our DFT code, r²SCAN DFPT Γ-point phonons, permittivity and Born charges with their ground state (18 atoms, 40 k-points, further k-points of its own for the field's response): 30 s on 16 vCPUs (AMD EPYC).", "pydefect, finite-size charge corrections, 29 runs: 2 to 3 s each on 4 vCPUs, summing to 68 s.", "Its runs, timed or not, include those on the perfect crystal, and any on an element, but not those behind its hull of competing phases."]}}